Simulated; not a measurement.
{"formula": "MnCo5Ga2", "space_group": "I4/mmm", "property": "relaxed structure and formation energy", "method": {"name": "r²SCAN", "program": "dft", "known_error": "On magnetic metals in our tests, it missed measured formation enthalpies by 0.08 eV per atom and volumes by 2% on average. Its competing phases and elements may have used one too. Put on one zero, their energies agreed within 0.13 meV per atom in nine of ten, but about one magnetic run in fifty ended in another state."}, "notes": ["A learned potential took the relaxation's first steps, and DFT finished it. No distortion of lower symmetry was looked for, except any that an order of spins or orbitals brings, so the crystal may be unstable against one.", "The hull is built from a list of measured and predicted phases of these elements, in the same method. Most of those were relaxed by a learned potential and then loosely by DFT, which in a few left the potential's cell as it was.", "In our tests the cohesive energies of 22 transition metals missed by 0.4 eV per atom on average, and a compound carries its elements' errors in proportion.", "The states at the Fermi level are averaged over about 0.1 eV.", "A label such as Co1 counts that element's sites, in the structure's order.", "The formation energy is relative to antiferromagnetic δ-Mn (lower in r²SCAN than its usual form), ferromagnetic fcc Co (lower in r²SCAN than its usual form) and α-Ga.", "Our list of phases has no other structure of this formula, so none was compared.", "r²SCAN puts the magnetic metals Cr, Fe and Co too low in energy beside many of their compounds, so one that has been made can seem unstable, most of all where that element is among its competing phases. In our tests, the formation energies of CoSb, Co₂P, Zr₂Co, HfCo₂, FeGe, FeSi and Cr₃Si lay about 0.1 to 0.2 eV per atom above measured ones, but those of Pt's alloys with Cr or Fe (CrPt₃, FePt, FePt₃ and Fe₃Pt) lay about as far below.", "r²SCAN can give a metal moments that are too large, or that the real one lacks, and can choose the wrong order."], "values": {"formation_energy_eV_per_atom": -0.141, "energy_above_hull_meV_per_atom": 28, "cohesive_energy_eV_per_atom": 4.21, "band_gap_eV": 0.0, "states_at_fermi_level_per_eV_per_atom": 0.27, "unenhanced_sommerfeld_coefficient_mJ_per_K2_per_mol_of_atoms": 0.63, "density_g_per_cm3": 8.74, "volume_Å3_per_atom": 11.61, "magnetic_order": "ferromagnetic", "kind_of_order_is_decided_in_this_method": true, "net_moment_μB_per_formula_unit": 10.46, "dimensions_of_bonding": 3, "is_polar": false, "nearest_neighbours_Å": {"Co–Co": 2.45, "Mn–Co": 2.45, "Co–Ga": 2.49}, "neighbours": {"Mn": "12 Co (8 at 2.45 and 4 at 2.87 Å) and 2 Ga at 2.81 Å", "Co1": "8 Co at 2.45 Å, 2 Ga at 2.82 Å and 4 Mn at 2.87 Å", "Co2": "2 Mn at 2.45 Å, 8 Co at 2.45 to 2.90 Å and 4 Ga (2 at 2.49 and 2 at 2.50 Å)", "Ga": "9 Co (4 at 2.49, 4 at 2.50 and 1 at 2.82 Å), 1 Mn at 2.81 Å and 4 Ga at 2.87 Å"}, "lowest_mixture_of_other_formulas": [{"formula": "MnCo4Ga", "space_group": "P3m1", "share_of_atoms": 0.75, "formation_energy_eV_per_atom": -0.163, "structure_is_from": "our own calculations"}, {"formula": "CoGa", "space_group": "Pm-3m", "share_of_atoms": 0.25, "formation_energy_eV_per_atom": -0.189, "structure_is_from": "the Materials Project"}], "energy_above_that_mixture_meV_per_atom": 28}, "structure": {"cell": {"a": 4.063, "c": 11.256}, "sites": [["Mn", "2a", 0, 0, 0], ["Co", "2b", 0, 0, 0.5], ["Co", "8g", 0, 0.5, 0.1212], ["Ga", "4e", 0, 0, 0.2492]], "relaxed_in": "r²SCAN", "before_relaxation": {"source": "a calculated one from the Alexandria database", "space_group": "I4/mmm", "cell": {"a": 4.07, "c": 11.351}, "sites": [["Mn", "2a", 0, 0, 0], ["Co", "2b", 0, 0, 0.5], ["Co", "8g", 0, 0.5, 0.1216], ["Ga", "4e", 0, 0, 0.2502]]}}, "notes_on_the_results": {"notes": ["Its electrons could fill whole bands, but these overlap the next by at least 1.87 eV."]}, "run_times": {"relaxation_and_ground_state": ["The learned potential PET-OMat, first guess at the structure, which DFT may not use (8 atoms): 8 s on 4 vCPUs (Intel Xeon).", "r²SCAN single point, 13 runs (spin-polarised): from 6 s (8 atoms, 100 k-points) to 48 s (16 atoms, 256 k-points, light settings) on 4 vCPUs, summing to 5.5 min.", "r²SCAN single point, 4 runs (16 atoms, 256 k-points, spin-polarised, light settings): 11 to 26 s each on 16 vCPUs, summing to 62 s.", "r²SCAN relaxation, 4 runs (spin-polarised, 6 steps): from 15 s (8 atoms, 400 k-points) to 34 s (16 atoms, 200 k-points) on 4 vCPUs, summing to 96 s.", "r²SCAN single point, 3 runs (spin-polarised, light settings): from 90 s (16 atoms, 256 k-points) to 6.1 min (8 atoms, 512 k-points) on 4 vCPUs (Intel Xeon), summing to 10 min.", "r²SCAN single point (16 atoms, 256 k-points, spin-polarised, light settings): 2.0 min on one H100 GPU.", "r²SCAN single point, with its SCF unconverged (16 atoms, 256 k-points, spin-polarised, light settings): 4.3 min on 4 vCPUs (Intel Xeon 6975P-C).", "r²SCAN single point with band energies (8 atoms, 864 k-points, bands at 187 k-points, spin-polarised): 42 s on 4 vCPUs (Intel Xeon).", "Together these used 1.8 vCPU-hours and 2.0 min of an H100."]}}